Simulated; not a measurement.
{"series": "Single impacts of Ar on bare amorphous InGaZnO₄, along the normal, aimed at a point 0.1 Å from the highest atom, which is O", "what_changes": "the impact's energy", "about": "These values are gathered from the members' own records, and the series may have further members that aren't given here. A pair of members is compared in the methods that have both. The methods disagree on it if two put it in opposite orders, each by more than any stated margin, and it's otherwise too close to tell if one is within that margin. Signs are counted likewise. A percentage is null where the mean size is within the margin. Agreement between methods doesn't show that they're right.", "quantities": [{"quantity": "the share of its energy that the projectile takes away, in %", "methods_and_checks": ["Each value is from one trajectory of a neutral atom into a slab at rest, by Born–Oppenheimer dynamics in VASP in the functional that is named. It hasn't been checked against measurements. The periodic cells are small, which can change what leaves and the damage. Such cells were tested against much larger ones with Ar, on a learned potential. Where either cell lost an atom off its top, both lost as many in about 70%. The counts of broken bonds differed by 28% of their mean. Bonds are judged by distance."], "members": [{"member": "15 eV", "note": "In r²SCAN: The Ar hasn't left by the end, when it's 1.3 Å above the host's top, with 0.0 eV of kinetic energy. Once relaxed it lies 1.0 Å above the host's top, 3.12 Å from the nearest In. Nothing leaves within 701 fs. Once relaxed, atoms of the slab that have moved by over 1 Å: 1 Ga and 2 O (the deepest began 2.6 Å beneath the host's top). The furthest move is 2.49 Å. Bonds between its remaining atoms that are broken: 1 In–O and 1 Ga–O. New ones: 1 Zn–O, 1 In–O and 1 Ga–O (1.95 to 2.20 Å). Its own record lists a doubt."}, {"member": "25 eV", "note": "In r²SCAN: The Ar hasn't left by the end, when it's 1.4 Å above the host's top, with 0.1 eV of kinetic energy. Once relaxed it lies 0.7 Å above the host's top, 2.97 Å from the nearest In. Nothing leaves within 701 fs. Once relaxed, atoms of the slab that have moved by over 1 Å: 1 Ga and 4 O (the deepest began 4.2 Å beneath the host's top), of which 1 took a like atom's place. The furthest move is 3.04 Å. Bonds between its remaining atoms that are broken: 1 In–O and 1 Ga–O. New ones: 2 Ga–O, 1 Zn–O and 1 In–O (1.95 to 2.25 Å). Its own record lists a doubt."}, {"member": "35 eV", "note": "In r²SCAN: The Ar is reflected, and keeps 0.23 eV (0.7% of its energy). Nothing else leaves within 364 fs. The computing time ran out before the impact was over, so the slab wasn't relaxed. The run in r²SCAN was stopped early, at 364 fs. Its own record lists a doubt.", "r²SCAN": 0.7}, {"member": "50 eV", "note": "In r²SCAN: The Ar hasn't left by the end, when it's 0.2 Å beneath the host's top, with 0.1 eV of kinetic energy. It's going up, with 0.1 eV along the normal. Nothing leaves within 137 fs. Loose when it was stopped, with its fate open: O (1.4 Å above the host's top, going up with 2.8 eV along the normal). The computing time ran out before the impact was over, so the slab wasn't relaxed. The run in r²SCAN was stopped early, at 137 fs. Its own record lists a doubt."}, {"member": "75 eV", "note": "In r²SCAN: The Ar is reflected, and keeps 0.48 eV (0.6% of its energy). Nothing else leaves within 423 fs. The computing time ran out before the impact was over, so the slab wasn't relaxed. The run in r²SCAN was stopped early, at 423 fs. Its own record lists a doubt.", "r²SCAN": 0.6}]}, {"quantity": "the projectile's greatest depth beneath the host's highest atom, in Å", "methods_and_checks": ["Each value is from one trajectory of a neutral atom into a slab at rest, by Born–Oppenheimer dynamics in VASP in the functional that is named. It hasn't been checked against measurements."], "members": [{"member": "15 eV", "note": "Its own record lists a doubt.", "r²SCAN": -0.69}, {"member": "25 eV", "note": "Its own record lists a doubt.", "r²SCAN": -0.05}, {"member": "35 eV", "note": "The run in r²SCAN was stopped early, at 364 fs. Its own record lists a doubt.", "r²SCAN": 0.05}, {"member": "50 eV", "note": "The run in r²SCAN was stopped early, at 137 fs. Its own record lists a doubt.", "r²SCAN": 0.37}, {"member": "75 eV", "note": "The run in r²SCAN was stopped early, at 423 fs. Its own record lists a doubt.", "r²SCAN": 0.78}]}, {"quantity": "the greatest kinetic energy of any of the slab's atoms, in eV", "methods_and_checks": ["Each value is from one trajectory of a neutral atom into a slab at rest, by Born–Oppenheimer dynamics in VASP in the functional that is named. It hasn't been checked against measurements."], "members": [{"member": "15 eV", "note": "Its own record lists a doubt.", "r²SCAN": 8.15}, {"member": "25 eV", "note": "Its own record lists a doubt.", "r²SCAN": 14.88}, {"member": "35 eV", "note": "The run in r²SCAN was stopped early, at 364 fs. Its own record lists a doubt.", "r²SCAN": 21.83}, {"member": "50 eV", "note": "The run in r²SCAN was stopped early, at 137 fs. Its own record lists a doubt.", "r²SCAN": 33.2}, {"member": "75 eV", "note": "The run in r²SCAN was stopped early, at 423 fs. Its own record lists a doubt.", "r²SCAN": 53.17}]}, {"quantity": "the potential energy at the step with the greatest force on the projectile, in eV", "methods_and_checks": ["Single points in VASP on structures from one r²SCAN trajectory for each member, counted from the slab at rest and the projectile far away. All the methods share those structures, and what an impact leaves is partly chance, so their agreement doesn't make a jump between members a trend. No such energy has been checked against a measurement."], "members": [{"member": "15 eV", "note": "Its own record lists a doubt.", "r²SCAN": 7.17, "r²SCAN+rVV10": 7.05, "PBEsol": 6.54, "RPBE": 7.49}, {"member": "25 eV", "note": "Its own record lists a doubt.", "r²SCAN": 11.77, "r²SCAN+rVV10": 11.62, "PBEsol": 10.84, "RPBE": 12.09}, {"member": "35 eV", "note": "The run in r²SCAN was stopped early, at 364 fs. Its own record lists a doubt.", "r²SCAN": 15.56, "r²SCAN+rVV10": 15.38, "PBEsol": 14.46, "RPBE": 15.91}, {"member": "50 eV", "note": "The run in r²SCAN was stopped early, at 137 fs. Its own record lists a doubt.", "r²SCAN": 19.64, "r²SCAN+rVV10": 19.47, "PBEsol": 18.52, "RPBE": 20.04}, {"member": "75 eV", "note": "The run in r²SCAN was stopped early, at 423 fs. Its own record lists a doubt.", "r²SCAN": 27.39, "r²SCAN+rVV10": 27.21, "PBEsol": 26.22, "RPBE": 27.89}], "agreement": {"margin": 0.2, "all methods": {"on_each_member's_sign": {"agree": 5, "disagree": 0}, "on_each_pair's_order": {"agree": 10, "disagree": 0}}, "r²SCAN+rVV10 against r²SCAN": {"on_each_member's_sign": {"agree": 5, "disagree": 0}, "on_each_pair's_order": {"agree": 10, "disagree": 0}, "mean_difference": -0.16, "mean_absolute_difference_as_percent_of_the_mean_size": 1.0, "mean_absolute_difference_in_changes_between_members_as_percent_of_their_mean_size": 0.3}, "PBEsol against r²SCAN": {"on_each_member's_sign": {"agree": 5, "disagree": 0}, "on_each_pair's_order": {"agree": 10, "disagree": 0}, "mean_difference": -0.99, "mean_absolute_difference_as_percent_of_the_mean_size": 6.1, "mean_absolute_difference_in_changes_between_members_as_percent_of_their_mean_size": 2.6}, "RPBE against r²SCAN": {"on_each_member's_sign": {"agree": 5, "disagree": 0}, "on_each_pair's_order": {"agree": 10, "disagree": 0}, "mean_difference": 0.378, "mean_absolute_difference_as_percent_of_the_mean_size": 2.3, "mean_absolute_difference_in_changes_between_members_as_percent_of_their_mean_size": 0.9}}}, {"quantity": "the lasting energy of the relaxed slab and of all that left it, in eV", "methods_and_checks": ["Single points in VASP on structures from one r²SCAN trajectory for each member, counted from the slab at rest and the projectile far away. All the methods share those structures, and what an impact leaves is partly chance, so their agreement doesn't make a jump between members a trend. No such energy has been checked against a measurement. The periodic cells are small, which can change what leaves and the damage. Such cells were tested against much larger ones with Ar, on a learned potential. Where either cell lost an atom off its top, both lost as many in about 70%. The counts of broken bonds differed by 28% of their mean. Bonds are judged by distance."], "members": [{"member": "15 eV", "note": "Its own record lists a doubt.", "r²SCAN": 0.75, "r²SCAN+rVV10": 0.45, "PBEsol": 0.71, "RPBE": 2.14}, {"member": "25 eV", "note": "Its own record lists a doubt.", "r²SCAN": 1.07, "r²SCAN+rVV10": 0.83, "PBEsol": 1.01, "RPBE": 1.87}, {"member": "35 eV", "note": "The computing time ran out before the impact was over, so the slab wasn't relaxed. The run in r²SCAN was stopped early, at 364 fs. Its own record lists a doubt."}, {"member": "50 eV", "note": "The computing time ran out before the impact was over, so the slab wasn't relaxed. The run in r²SCAN was stopped early, at 137 fs. Its own record lists a doubt."}, {"member": "75 eV", "note": "The computing time ran out before the impact was over, so the slab wasn't relaxed. The run in r²SCAN was stopped early, at 423 fs. Its own record lists a doubt."}], "agreement": {"margin": 0.3, "all methods": {"on_each_member's_sign": {"agree": 2, "disagree": 0}, "on_each_pair's_order": {"agree": 0, "disagree": 0, "too_close_to_tell": 1}}, "r²SCAN+rVV10 against r²SCAN": {"on_each_member's_sign": {"agree": 2, "disagree": 0}, "on_each_pair's_order": {"agree": 1, "disagree": 0}, "mean_difference": -0.27, "mean_absolute_difference_as_percent_of_the_mean_size": 29.7, "mean_absolute_difference_in_changes_between_members_as_percent_of_their_mean_size": 18.7}, "PBEsol against r²SCAN": {"on_each_member's_sign": {"agree": 2, "disagree": 0}, "on_each_pair's_order": {"agree": 0, "disagree": 0, "too_close_to_tell": 1}, "mean_difference": -0.05, "mean_absolute_difference_as_percent_of_the_mean_size": 5.5, "mean_absolute_difference_in_changes_between_members_as_percent_of_their_mean_size": 6.3}, "RPBE against r²SCAN": {"on_each_member's_sign": {"agree": 2, "disagree": 0}, "on_each_pair's_order": {"agree": 0, "disagree": 0, "too_close_to_tell": 1}, "mean_difference": 1.1, "mean_absolute_difference_as_percent_of_the_mean_size": 120.3, "mean_absolute_difference_in_changes_between_members_as_percent_of_their_mean_size": 184.4}}}]}